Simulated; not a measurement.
{"fragment": "CHCHCH", "formula": "C3H3", "covered_by": "Si*, 18 in the cell, or 15.6 a nm²", "face": "NiSi₂(111)", "about": "Part of a network of reactions for the thermal atomic layer deposition of NiSi2 on itself. The slab was cut from the crystal at rev-vdW-DF2's lattice (a = 5.437 Å), and is 10.9 Å thick, with its lowest 50% of atoms held and Si outermost. In rev-vdW-DF2 it had the lowest surface energy of 18 endings of 9 low-index faces that aren't polar, each in its smallest cell, at chemical potentials midway between those of the film's equilibria with its two neighbouring solids. In rev-vdW-DF2's tests of this slab with Cl, CO and an adatom, a finer k-mesh than the energies' moved an energy of adsorption by up to 0.02 eV (2.5%), a wider cell (where the site was the same) by 0.009 eV (1.1%), and more held layers by 0.01 eV (1.2%), where the percentages are of those energies' mean size.", "method": "Plane-wave PAW DFT in our DFT code. rev-vdW-DF2 made the structures and vibrations, from starts that learned potentials proposed, and r²SCAN+rVV10, optB88-vdW and RPBE are single points on those structures. optB88-vdW is close kin to rev-vdW-DF2, so their agreement shows little. RPBE has no dispersion, so it binds large fragments too weakly, to the slab and to each other. A star marks what is adsorbed. Energies are electronic, with no zero-point energy unless they say so. PET-MAD ran with D3 dispersion. The slab is Ni36Si72, with its lowest 54 atoms held, in a cell of 1.15 nm² by 30 Å, with a dipole correction. Its k-mesh is 2×2 shifted for structures and 3×3 shifted for energies, which are extrapolated from a Gaussian smearing of 0.2 eV. Each energy had a search for lower electronic states. rev-vdW-DF2's also tested for a magnet, and the other methods have spin only where it found one. In a bond or a structure the slab's atoms are marked (s) and the layer's (l), and z is from the slab's highest atom under the layer alone. Atoms count as bonded within 1.22 times the sum of their covalent radii plus 0.1 Å, and hollows of different stacking aren't told apart. Wavenumbers are with the slab held still, so by the reduced mass the stretch of a bond to one of its atoms is too low, by up to about half where that atom is much the lighter. The layer is held still too, so the stretch of a heavy atom's bond to one of its light atoms can be several times too low. The layer serves as the surface. Its atoms stay near their places in the lowest arrangement found in which all touch the slab, and none of the slab's moves by over about 1.8 Å. Each energy is taken against that layer alone. Whatever the equation names is added to the whole layer. Whether such a layer would form, or last at a process's temperature, isn't tested here.", "the_layer_alone_in_rev-vdW-DF2": {"copies_by_their_bonds": {"Si to 1 Ni and 3 Si": 9, "Si to 1 Si": 9}, "contacts_of_bonding_length_between_copies": {"Si–Si": 27}}, "known_errors": ["Against 9 binding energies of H, O and small molecules on Ru, Rh and Ir, derived from measurements, the mean absolute error was 0.33 eV (29% of the mean size) in rev-vdW-DF2, 0.49 (43%) in r²SCAN+rVV10, 0.33 (29%) in optB88-vdW and 0.29 (25%) in RPBE. In rev-vdW-DF2, all of them were too strong. RPBE's error is mostly that of NH₃ and two alkanes, which it binds too weakly or not at all. In rev-vdW-DF2, 7 differences between them of over 0.2 eV (0.61 on average) were 25% off, and 100% had the right sign. So rev-vdW-DF2 missed our pass mark (0.2 eV and 25%, with differences under 50% off and 85% right in sign). Trends between faces are barely tested. No measured case had a halogen, a precursor or a large ligand, or was on Mo or a compound.", "That check is of clean faces. Among spectators only two values were checked, water's binding among O on Ru and CO's barrier to burning among O on Rh (with 0.44 of a layer, against the measured 0.5), and the mean absolute error was 0.18 eV (20% of the mean size) in rev-vdW-DF2, 0.33 (37%) in r²SCAN+rVV10, 0.18 (21%) in optB88-vdW and 0.27 (30%) in RPBE. These are too few for a pass.", "A lower arrangement may exist. A fragment that is no step's reactant has seldom had such a start.", "Of 161 random states and tops on covered faces, a search twice as long from another seed found one lower by over 0.1 eV for 29 (18%), by 1.12 eV at most, and only a higher one for 25. It found one for 1 of the 2 that had none.", "In 14 random cases with no spin in the narrower cells, VASP's r²SCAN+rVV10 gave the saddles' heights over their two ends within 0.008 eV of this program's on average (1.0% of their mean size), and 0.04 eV at worst."], "search": "The learned potential PET-MAD relaxed 112 starts, and then 64 changes to the lowest. Another learned potential relaxed the lowest again, with more starts. DFT relaxed 3 of the proposed structures.", "reaction": "3 CH4(g) → CHCHCH* + 4.5 H2(g)", "its_energy_eV": {"covered": {"r²SCAN+rVV10": 3.64, "optB88-vdW": 3.01, "RPBE": 4.17, "signs": "agree"}, "clean": {"rev-vdW-DF2": 3.31, "r²SCAN+rVV10": 3.6, "optB88-vdW": 3.26, "RPBE": 4.2}}, "rise_from_the_clean_face_eV": {"r²SCAN+rVV10": 0.05, "optB88-vdW": -0.25, "RPBE": -0.03, "signs": "differ"}, "in_rev-vdW-DF2": {"bonded": "C to 1 Si; C to 2 Si", "bonded_on_the_clean_face": "C to 1 Si; C to 1 Ni and 1 Si", "bonds_to_the_slab_Å": {"C1–Si(l)": [1.86], "C5–Si(l)": [1.93, 1.98]}, "own_bonds_Å": {"C1–H2": 1.09, "C1–C3": 1.35, "C3–H4": 1.1, "C3–C5": 1.48, "C5–H6": 1.1}, "bader_charge_e": -1.82, "bader_charges_e": {"C1": -0.74, "H2": 0.04, "C3": -0.01, "H4": 0.03, "C5": -1.18, "H6": 0.04}, "work_function_eV": {"the_layer_alone": 4.77, "with_it": 4.2}, "structure_Å": "C1 0.00 0.00 4.90; H2 0.63 0.43 5.69; C3 -1.24 -0.45 5.20; H4 -1.60 -0.40 6.24; C5 -2.18 -1.04 4.23; H6 -2.76 -1.89 4.62; Si(l) 0.48 -0.05 3.10; Si(l) -3.38 -0.02 3.11; Si(l) -1.44 -1.21 2.39"}, "notes_on_the_results": {"doubts": ["CHCHCH* moves an atom of the slab or the layer by 1.45 Å, so it doesn't simply lie on the face as that was cut."]}, "run_times": ["a search for a fragment's layers with the learned potential PET-MAD (129 atoms): 3,088 s on 16 vCPUs (AMD EPYC).", "anneals by molecular dynamics, and relaxations with a learned potential, and not DFT (126 atoms): 99 s on one shared H100.", "relaxations with a learned potential, and not DFT, 2 runs (126 to 132 atoms): 1 to 30 s each on one shared H100.", "rev-vdW-DF2 relaxation of a slab in our DFT code, 5 runs (126 to 132 atoms): 89 to 266 s each on 16 vCPUs (AMD EPYC, Intel Xeon).", "rev-vdW-DF2 single point on a slab in our DFT code, with a search for lower electronic states, 4 runs (126 to 132 atoms): 62 to 557 s each on 16 vCPUs (AMD EPYC, Intel Xeon).", "a search for a fragment's poses with the learned potential PET-MAD (132 atoms): 1,139 s on 16 vCPUs (AMD EPYC).", "r²SCAN+rVV10 single point on a slab in our DFT code, with a search for lower electronic states, 2 runs (126 to 132 atoms): 240 to 443 s each on 16 vCPUs (AMD EPYC, Intel Xeon).", "optB88-vdW single point on a slab in our DFT code, with a search for lower electronic states, 2 runs (126 to 132 atoms): 125 to 143 s each on 16 vCPUs (Intel Xeon).", "RPBE single point on a slab in our DFT code, with a search for lower electronic states, 2 runs (126 to 132 atoms): 53 to 102 s each on 16 vCPUs (AMD EPYC, Intel Xeon).", "rev-vdW-DF2 force constants of an adsorbate by finite differences in our DFT code (132 atoms): 846 s on 16 vCPUs (AMD EPYC)."]}